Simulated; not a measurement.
{"formula": "TlBiS2", "space_group": "R-3m", "property": "Seebeck coefficient against doping and temperature", "of": {"carriers": "holes"}, "method": {"name": "Boltzmann equation at a constant relaxation time, on HSE06's bands with spin–orbit coupling, as our own script fitted them to its levels and r²SCAN's", "program": "The DFT code and BoltzTraP2 26.3.1", "known_error": "In our tests on five undoped semimetals at 300 K, it had the wrong sign in two, and missed the measured coefficients by 8 to 79 μV/K, while it gave another, Fe₂VAl, a false gap of about 1 eV. In later tests with the DFT code on ScAs and WSi₂, whose bands overlap by over 1 eV, it had the right signs, and missed their small coefficients by up to 7 μV/K. In our tests on 16 doped crystals with gaps under 1 eV in r²SCAN, it missed 66 measured coefficients by 20 μV/K in the median, and nine in ten by under 70."}, "notes": ["BoltzTraP2 interpolated the bands from 138 k-points that symmetry leaves distinct, and misses further points near the edges by about 1 meV.", "The undoped values hang on the gap, and the coefficient above all on the assumption that electrons and holes have the same relaxation time. At 300 K they hold only for a perfect crystal, since a real one's defects can outnumber so few carriers.", "Each mass is that of one parabolic band with as many holes and the same conductivity or Seebeck coefficient. Those are of the holes alone, and count the undoped crystal's own among them.", "The values without an axis are for grains of all orientations side by side.", "While one sign of carrier conducts, the coefficient depends on how the relaxation time changes with energy, and not on its length. The second set of values has scattering in proportion to the density of states, which in doped crystals missed measurements by more, nearly always falling short, and sometimes had the wrong sign.", "Doping only moves the Fermi level in the static crystal's bands, which is crude at 10²¹ per cm³. Phonon drag and polarons are left out, and whether the crystal can be so doped or so heated isn't calculated.", "The remaining notes are on the crystal's structure and ground state.", "The ground state's two gaps alone don't show whether spin–orbit coupling has inverted the bands.", "Without spin–orbit coupling, the gap in r²SCAN+rVV10 of a compound of Pb, Bi or Po can be far wider than the real one, as it is in PbTe and Bi₂Te₃.", "With spin–orbit coupling a gap in r²SCAN+rVV10 is usually too narrow, unless the bands are inverted, so it needn't be nearer the real one than the gap without."], "caution": "Some of these results are doubtful; see the notes after them.", "values": {"net_doping_per_cm3": [1e+18, 1e+19, 1e+20, 1e+21], "seebeck_coefficient_microvolt_per_K": {"300 K": [246, 102, 73, null], "600 K": [276, 211, 140, null], "900 K": [39, 279, 205, null]}, "seebeck_coefficient_with_scattering_by_density_of_states_microvolt_per_K": {"300 K": [174, 41, -4, null], "600 K": [172, 99, 5, null], "900 K": [-19, 117, 33, null]}, "seebeck_coefficient_by_axis_microvolt_per_K": {"a": {"300 K": [248, 105, 67, null], "600 K": [274, 210, 133, null], "900 K": [30, 272, 198, null]}, "c": {"300 K": [241, 95, 87, null], "600 K": [284, 213, 158, null], "900 K": [68, 298, 224, null]}}, "conductivity_over_relaxation_time_1e18_per_ohm_m_s": {"300 K": [0.17, 1.3, 8.9, null], "600 K": [0.16, 1.1, 8.6, null], "900 K": [0.49, 1.1, 8.0, null]}, "conductivity_over_relaxation_time_by_axis_1e18_per_ohm_m_s": {"a": {"300 K": [0.18, 1.5, 9.9, null], "600 K": [0.17, 1.3, 9.4, null], "900 K": [0.55, 1.2, 8.6, null]}, "c": {"300 K": [0.14, 1.0, 6.9, null], "600 K": [0.12, 0.88, 7.0, null], "900 K": [0.37, 0.84, 6.8, null]}}, "undoped_seebeck_coefficient_microvolt_per_K": {"300 K": -46, "600 K": -40, "900 K": -39}, "undoped_seebeck_coefficient_with_scattering_by_density_of_states_microvolt_per_K": {"300 K": -92, "600 K": -66, "900 K": -58}, "undoped_seebeck_coefficient_by_axis_microvolt_per_K": {"a": {"300 K": -60, "600 K": -49, "900 K": -47}, "c": {"300 K": -5, "600 K": -13, "900 K": -14}}, "undoped_conductivity_over_relaxation_time_1e18_per_ohm_m_s": {"300 K": 0.0025, "600 K": 0.097, "900 K": 0.49}, "undoped_conductivity_over_relaxation_time_by_axis_1e18_per_ohm_m_s": {"a": {"300 K": 0.0028, "600 K": 0.11, "900 K": 0.56}, "c": {"300 K": 0.0019, "600 K": 0.071, "900 K": 0.37}}, "undoped_carriers_of_each_sign_per_cm3": {"300 K": 6600000000000000.0, "600 K": 3.3e+17, "900 K": 2.1e+18}, "fermi_level_below_the_valence_band_top_eV": {"300 K": [0.0, 0.1, 0.29, null], "600 K": [-0.08, 0.06, 0.25, null], "900 K": [-0.13, -0.02, 0.2, null]}, "conductivity_mass_in_electron_masses": {"300 K": [0.17, 0.21, 0.32, null], "600 K": [0.22, 0.25, 0.33, null], "900 K": [0.28, 0.29, 0.35, null]}, "seebeck_mass_in_electron_masses": {"300 K": [0.14, 0.17, 0.54, null], "600 K": [0.21, 0.25, 0.6, null], "900 K": [0.38, 0.42, 0.72, null]}, "highest_power_factor_over_relaxation_time_1e10_W_per_m_K2_s": {"300 K": 11, "600 K": 40, "900 K": 81}, "doping_at_that_power_factor_per_cm3": {"300 K": 7e+20, "600 K": 8e+20, "900 K": 1e+21}, "seebeck_coefficient_at_that_power_factor_microvolt_per_K": {"300 K": 46, "600 K": 88, "900 K": 118}, "with_a_coefficient_of_at_least_100_microvolt_per_K": {"highest_power_factor_over_relaxation_time_1e10_W_per_m_K2_s": {"300 K": 1.4, "600 K": 36}, "doping_at_that_power_factor_per_cm3": {"300 K": 1e+19, "600 K": 5e+20}, "seebeck_coefficient_at_that_power_factor_microvolt_per_K": {"300 K": 104, "600 K": 100}}, "gap_of_these_bands_eV": 0.27}, "structure": {"cell": {"a": 4.095, "c": 22.098}, "sites": [["Tl", "3a", 0, 0, 0], ["Bi", "3b", 0, 0, 0.5], ["S", "6c", 0, 0, 0.2376]], "relaxed_in": "r²SCAN+rVV10", "starting_structure": "a measured one from the Crystallography Open Database"}, "ground_state": {"method": "r²SCAN+rVV10", "program": "dft", "energy_above_hull_meV_per_atom": 0, "magnetic_order": "none"}, "notes_on_the_results": {"notes": ["The bands are r²SCAN's, corrected by a fit to HSE06's own levels at 58 k-points. Near the edges the fit misses a point that is left out of it by about 1 meV, on average.", "The bands have a gap of 0.27 eV, against a gap of 0.11 eV in r²SCAN with spin–orbit coupling.", "Within 0.3 eV of their top, the valence bands have maxima at Γ (one valley) and at the zone-boundary point k = (0, 0.5, 1) (3 valleys, 0.25 eV lower). Here k is in the reciprocal axes of the conventional cell. Valleys with a barrier of under 15 meV between them count as one.", "The undoped crystal's own electrons and holes change the coefficient by 10 μV/K or more up to 10¹⁸ per cm³ at 600 K and up to 10¹⁹ at 900 K, and the second set's often at heavier doping and lower temperature too. Those values hang on the gap, and on giving electrons and holes the same relaxation time.", "A null Seebeck coefficient at one doping is where the Fermi level would lie over 0.5 eV beyond the gap, which wasn't calculated.", "The highest power factor is sought among the dopings of 10¹⁷ to 10²¹ per cm³ that give the coefficient the carriers' own sign, and leave the Fermi level within 0.5 eV of the gap. At 300, 600 and 900 K it is still rising at one of those limits. At 300 and 600 K its coefficient is under 100 μV/K in size, so the carriers' own conduction of heat would leave a poor thermoelectric."]}, "run_times": {"this_property": ["r²SCAN single point, 2 runs (4 atoms): 3 s (100 k-points) and 3 s (392 k-points) on 4 vCPUs (AMD EPYC).", "r²SCAN single point with band energies, 2 runs (4 atoms, 256 k-points): 3 s (bands at 14 k-points) and 5 s (bands at 150 k-points) on 4 vCPUs (AMD EPYC).", "r²SCAN+SOC single point with band energies, 5 runs (4 atoms, 196 k-points): from 10 s (bands at 3 k-points) to 17 s (bands at 48 k-points) on 4 vCPUs, summing to 66 s.", "r²SCAN+SOC single point with band energies (4 atoms, 196 k-points, bands at 81 k-points): 11 s on 16 vCPUs (AMD EPYC).", "Gaussian-process model of a hybrid's correction to the bands, 3 runs: 1 to 2 s each on 4 vCPUs (Intel Xeon), summing to 4 s.", "HSE06+SOC single point with band energies, 2 runs (4 atoms, 64 k-points, light settings): 41 s (bands at 20 k-points) and 50 s (bands at 28 k-points) on 16 vCPUs (AMD EPYC).", "BoltzTraP2, band interpolation and Boltzmann transport (4 atoms, 3 bands, 138 irreducible k-points): 9 s on 4 vCPUs (Intel Xeon).", "BoltzTraP2, band interpolation and search for valleys (4 atoms, 3 bands, 138 irreducible k-points): 9 s on 4 vCPUs (Intel Xeon).", "Together these used 34 vCPU-minutes."]}}